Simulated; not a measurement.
{"formula": "CrAm3N5", "space_group": "I4/mcm", "property": "relaxed structure and formation energy", "method": {"name": "r²SCAN", "program": "dft", "known_error": "On compounds of Pa to Cm in our tests, with or without rVV10, it missed over 50 measured formation enthalpies by 0.07 to 0.08 eV per atom and 147 volumes by 2.2% on average."}, "notes": ["DFT took every step of the relaxation. No distortion of lower symmetry was looked for, except any that an order of spins or orbitals brings, so the crystal may be unstable against one.", "The values with spin–orbit coupling rest on a further run, with no atom moved and the spins started along c. All the others leave it out. With Pa to Cm we haven't tested the coupling's effect on the formation energy against measurement, and it can differ much between functionals and between programs.", "The hull is built from a list of measured and predicted phases of these elements, in the same method. Most of those were relaxed by a learned potential and then loosely by DFT, which in a few left the potential's cell as it was.", "In our tests the cohesive energies of 22 transition metals missed by 0.4 eV per atom on average, and a compound carries its elements' errors in proportion.", "In our tests the cohesive energies of Th to Cm missed by up to 1 eV per atom.", "The density takes Am's mass number as 243.", "The states at the Fermi level are averaged over about 0.1 eV.", "A label such as Am1 counts that element's sites, in the structure's order.", "Our list of phases has no other structure of this formula, so none was compared.", "Nearly all the compounds of Am from which the hull is built are copies of like elements' compounds, so a missing competing phase is likelier than usual.", "A partly filled 5f shell has several states in r²SCAN, and a calculation can end in one that is up to 0.1 eV per atom above the lowest, with another gap and another ranking of the magnetic orders. In our tests, r²SCAN's volumes for metals with moments on americium ran from 4 to 15% too large. In our tests against measurement, r²SCAN bound trivalent americium too weakly, by about 0.8 eV for each Am atom, and tetravalent by 0.4. So it can make americium divalent where it really isn't.", "The moments on americium are the spins alone, without the orbital moment. In trivalent americium, the usual kind, the orbital moment cancels the spin, so americium may really have no moment.", "Americium has no stable isotope, so this crystal is radioactive.", "DFT can miss strong correlation in the 5f bands of americium, so the real states at the Fermi level may be quite different.", "r²SCAN can give a metal moments that are too large, or that the real one lacks, and can choose the wrong order."], "caution": "Some of these results are doubtful; see the notes after them.", "structure": {"cell": {"a": 6.59, "c": 10.935}, "sites": [["Cr", "4b", 0, 0.5, 0.25], ["Am", "4a", 0, 0, 0.25], ["Am", "8h", 0.1771, 0.6771, 0], ["N", "4c", 0, 0, 0], ["N", "16l", 0.1464, 0.6464, 0.3487]], "relaxed_in": "r²SCAN", "before_relaxation": {"source": "a guess, made by putting other elements into another crystal's structure, with its cell estimated from like compounds, by learned potentials and a fit to DFT's volumes", "space_group": "I4/mcm", "cell": {"a": 6.629, "c": 10.952}, "sites": [["Cr", "4b", 0, 0.5, 0.25], ["Am", "4a", 0, 0, 0.25], ["Am", "8h", 0.1741, 0.6741, 0], ["N", "4c", 0, 0, 0], ["N", "16l", 0.1448, 0.6448, 0.345]]}}, "values": {"formation_energy_eV_per_atom": -1.131, "energy_above_hull_meV_per_atom": 0, "cohesive_energy_eV_per_atom": 4.94, "band_gap_eV": 0.0, "states_at_fermi_level_per_eV_per_atom": 0.51, "unenhanced_sommerfeld_coefficient_mJ_per_K2_per_mol_of_atoms": 1.2, "density_g_per_cm3": 11.91, "volume_Å3_per_atom": 13.19, "magnetic_order": "ferromagnetic", "kind_of_order_is_decided_in_this_method": true, "net_moment_μB_per_formula_unit": 18.0, "formation_energy_with_spin_orbit_eV_per_atom": -1.192, "band_gap_with_spin_orbit_eV": 0.0, "states_at_fermi_level_with_spin_orbit_per_eV_per_atom": 0.52, "dimensions_of_bonding": 3, "is_polar": false, "nearest_neighbours_Å": {"Cr–N": 1.74, "Am–N": 2.33}, "neighbours": {"Cr": "4 N at 1.74 Å and 4 Am at 3.19 Å [CrN₄ tetrahedron, angles 103 to 113°]", "Am1": "10 N (2 at 2.73 and 8 at 2.74 Å)", "Am2": "8 N (2 at 2.33, 2 at 2.43 and 4 at 2.71 Å), 2 Cr at 3.19 Å and 5 Am (1 at 3.30 and 4 at 3.43 Å)", "N1": "6 Am (4 at 2.43 and 2 at 2.73 Å)", "N2": "1 Cr at 1.74 Å and 5 Am (1 at 2.33, 2 at 2.71 and 2 at 2.74 Å)"}, "lowest_mixture_of_other_formulas": [{"formula": "CrAm2N4", "space_group": "Pnma", "share_of_atoms": 0.778, "formation_energy_eV_per_atom": -1.03, "structure_is_by_analogy": true}, {"formula": "AmN", "space_group": "Fm-3m", "share_of_atoms": 0.222, "formation_energy_eV_per_atom": -1.298, "structure_is_by_analogy": true}], "energy_above_that_mixture_meV_per_atom": -42}, "notes_on_the_results": {"notes": ["Through its 4 N, Cr shares edges with 8 Am, and corners with 4 Am. Through its 10 N, Am1 shares faces with 8 Am, edges with 4 Cr and 4 Am, and corners with 10 Am. Through its 8 N, Am2 shares faces with 9 Am, edges with 2 Cr, and corners with 2 Cr and 6 Am.", "The formation energy is relative to antiferromagnetic bcc Cr, distorted double hcp Am (antiferromagnetic in r²SCAN, unlike the real metal) and N₂ molecules.", "The relaxed crystal is itself among the listed phases, one built by analogy with a form of Nd₃CrN₅.", "The Cr ions lie on a symmetry axis and, by a rough count from the net moment, may have their d level partly filled, and no run started from a Jahn–Teller distortion that alternates from ion to ion. So r²SCAN could have missed a gap that needs such a distortion, or an order of the orbitals or charges."]}, "run_times": {"relaxation_and_ground_state": ["r²SCAN single point (18 atoms, 75 k-points, spin-polarised): 66 s on 4 vCPUs (Intel Xeon).", "r²SCAN single point, 22 runs (spin-polarised): from 15 s (18 atoms, 200 k-points, light settings) to 3.0 min (36 atoms, 192 k-points) on 16 vCPUs, summing to 32 min.", "r²SCAN relaxation, 2 runs (spin-polarised): 2.5 min (18 atoms, 200 k-points, 6 steps) and 5.2 min (36 atoms, 96 k-points, 9 steps) on 16 vCPUs.", "r²SCAN single point with band energies, 3 runs (18 atoms, 432 k-points, spin-polarised): from 35 s (bands at 15 k-points) to 2.4 min (bands at 100 k-points) on 16 vCPUs, summing to 4.1 min.", "r²SCAN single point with density of states (18 atoms, 75 k-points, 600-point k-mesh for the density of states, spin-polarised): 33 s on 16 vCPUs (Intel Xeon).", "r²SCAN+SOC single point with density of states (18 atoms, 75 k-points, 600-point k-mesh for the density of states): 6.7 min on 16 vCPUs (Intel Xeon).", "Together these used 14 vCPU-hours."]}}